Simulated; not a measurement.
{"step": "Ru(Me-amd)2(CO)2* → Ru(CH3NC(CH3)NCH2)(Me-amd)(CO)2* + H*", "covered_by": "H*, 8 in the cell, or 5.0 a nm²", "abbreviations": {"Me-amd": "N,N'-dimethylacetamidinate, C4H9N2"}, "face": "Ru(0001)", "about": "Part of a network of reactions for the thermal atomic layer deposition of Ru on itself. The slab was cut from the crystal at rev-vdW-DF2's lattice (a = 2.711, c = 4.276 Å), and is 6.4 Å thick, with its lowest 50% of atoms held. In rev-vdW-DF2's tests of this slab with Cl, CO and an adatom, a finer k-mesh than the energies' moved an energy of adsorption by up to 0.01 eV (0.5%), a wider cell (where the site was the same) by 0.01 eV (0.6%), and more held layers by 0.07 eV (3.3%), where the percentages are of those energies' mean size.", "method": "Plane-wave PAW DFT in our DFT code. rev-vdW-DF2 made the structures and vibrations, from starts that learned potentials proposed, and r²SCAN+rVV10, optB88-vdW and RPBE are single points on those structures. optB88-vdW is close kin to rev-vdW-DF2, so their agreement shows little. RPBE has no dispersion, so it binds large fragments too weakly, to the slab and to each other. A star marks what is adsorbed. Energies are electronic, with no zero-point energy unless they say so. PET-MAD ran with D3 dispersion. The slab is Ru100, with its lowest 50 atoms held, in a cell of 1.59 nm² by 25 Å, with a dipole correction. Its k-mesh is 2×2 shifted for structures and 3×3 shifted for energies, which are extrapolated from a Gaussian smearing of 0.2 eV. Each energy had a search for lower electronic states. rev-vdW-DF2's also tested for a magnet, and the other methods have spin only where it found one. In a bond or a structure the slab's atoms are marked (s) and the layer's (l), and z is from the slab's highest atom under the layer alone. Atoms count as bonded within 1.22 times the sum of their covalent radii plus 0.1 Å, and hollows of different stacking aren't told apart. Wavenumbers are with the slab held still, so by the reduced mass the stretch of a bond to one of its atoms is too low, by up to about half where that atom is much the lighter. The layer is held still too, so the stretch of a heavy atom's bond to one of its light atoms can be several times too low. The layer's copies are spectators, and whatever the equation names is added to them. Every structure has that same count, which stay whole on the slab but are arranged anew, and its energy is taken against the layer alone, as its own search arranged it, which needn't be the lowest way. What is added can squeeze the spectators into the rest of a small cell, which can cost more than on a wide face at this coverage. Only a metal atom that is added, bare or in a complex, may bond to spectators, and not if one of its ligands is their like. Any other bond to one counts as another species, and so as another step. Whether such a layer would form, or last at a process's temperature, isn't tested here. Each reactant and product is at its lowest found, in a cell of its own with the whole layer. But Ru(Me-amd)2(CO)2* was sought by landing the free molecule, so a lower form may lie behind a barrier. A path may pass through such a form, and the values still count from the given one.", "the_layer_alone_in_rev-vdW-DF2": {"copies_by_their_bonds": {"H to 3 Ru": 8}}, "search": "The learned potential PET-MAD began 18 scans and 40 guesses with the bonds half made, tried tops in 80 further arrangements of the spectators, and refined the lowest. A further search put DFT's top on the clean face among the spectators. Another search began from a low pose of Ru(Me-amd)2(CO)2* that DFT had relaxed. DFT tried only the lowest few paths, and a lower one may exist. Moves between sites, of the spectators too, are taken to be faster than the step.", "known_errors": ["Against 15 barriers of small molecules on Ru, Rh, Ir and NiAl, derived from measurements (three are those of functionals that match molecular beams, one of them RPBE), the mean absolute error was 0.41 eV (46% of the mean size) in rev-vdW-DF2, 0.50 (55%) in r²SCAN+rVV10, 0.35 (39%) in optB88-vdW and 0.16 (18%) in RPBE. On average rev-vdW-DF2 put the 7 from the gas 0.56 eV (77%) too low, the 5 splittings on the surface 0.29 eV (31%) too low and the 3 recombinations 0.28 eV (22%) too high. In rev-vdW-DF2, 29 differences between them of over 0.2 eV (0.87 on average) were 58% off, and 86% had the right sign. So rev-vdW-DF2 missed our pass mark (0.2 eV and 25%, with differences under 50% off and 85% right in sign). RPBE met it. Trends between faces are barely tested. No measured case had a halogen, a precursor or a large ligand, or was on Mo or a silicide.", "In all 26 whole reactions that were checked against tabulated enthalpies (of metal halides, carbonyls and RuO₄), all four methods put the way from the gaseous precursor to the film too far uphill, by a mean 1.6 to 1.9 eV a molecule (47% to 57% of the mean size). Their spread doesn't show this error, and how it's shared among the steps is unknown.", "That check is of clean faces. Among spectators only two values were checked, water's binding among O on Ru and CO's barrier to burning among O on Rh (with 0.44 of a layer, against the measured 0.5), and the mean absolute error was 0.18 eV (20% of the mean size) in rev-vdW-DF2, 0.33 (37%) in r²SCAN+rVV10, 0.18 (21%) in optB88-vdW and 0.27 (30%) in RPBE. These are too few for a pass.", "A lower arrangement may exist. A fragment that is no step's reactant has seldom had such a start.", "Of 161 random states and tops on covered faces, a search twice as long from another seed found one lower by over 0.1 eV for 29 (18%), by 1.12 eV at most, and only a higher one for 25. It found one for 1 of the 2 that had none.", "In 14 random cases with no spin in the narrower cells, VASP's r²SCAN+rVV10 gave the saddles' heights over their two ends within 0.008 eV of this program's on average (1.0% of their mean size), and 0.04 eV at worst."], "outcome": "The top is a saddle that was converged on DFT's forces, with a negative curvature along its mode. DFT relaxations from its two sides gave the structures before and after it. Those could stop at 0.05 eV/Å, so either may be a shelf and no true minimum.", "top_above_the_reactants_eV": {"covered": {"rev-vdW-DF2": 0.42, "r²SCAN+rVV10": 0.47, "optB88-vdW": 0.52, "RPBE": 0.48, "range": "0.10 eV, 21% of their mean size (0.10 eV without RPBE)"}, "clean": {"rev-vdW-DF2": 0.41, "r²SCAN+rVV10": 0.45, "optB88-vdW": 0.49, "RPBE": 0.46}}, "top_above_the_free_molecule_eV": {"covered": {"rev-vdW-DF2": -4.1, "r²SCAN+rVV10": -4.85, "optB88-vdW": -3.91, "RPBE": -0.03, "range": "4.82 eV, 150% of their mean size (0.94 eV without RPBE)", "signs": "too near zero to tell"}, "clean": {"rev-vdW-DF2": -4.31, "r²SCAN+rVV10": -5.08, "optB88-vdW": -4.12, "RPBE": -0.32}}, "rise_of_the_top_from_the_clean_face_eV": {"rev-vdW-DF2": 0.21, "r²SCAN+rVV10": 0.23, "optB88-vdW": 0.21, "RPBE": 0.3, "range": "0.09 eV, 38% of their mean size (0.02 eV without RPBE)", "signs": "agree"}, "entrance": "PET-MAD pressed the molecule through the layer onto the slab and lifted it off in several ways, and DFT relaxed only the highest point of the lowest one or two, with the height of its centre held and springs that keep its bonds from stretching far, which can raise it. A point whose layer then moved by over 0.8 Å is passed over, so the easiest way in may be lower. It lay 2.2 Å from the slab, and at -0.94 eV against the free molecule in rev-vdW-DF2. So no clear barrier over the gas was seen, but the potential may hide one further in.", "rates": {"about": "By transition-state theory, at kT/h over the highest in free energy of the top and the two sides, with no tunnelling, diffusion or count of equivalent paths. Where two fragments meet, a constant is per site, and is to be multiplied by both coverages. The adsorbate's atoms vibrate harmonically on a rigid slab, with imaginary modes and those under 50 cm⁻¹ raised to that, which understates the entropy of what is loosely bound. They leave out the layer's own vibrations and the entropy of its arrangements. The products apart have no energy here, so no rise to them is counted.", "°C": [200, 300, 400], "forward": {"rev-vdW-DF2_zero_point_change_to_the_top_eV": -0.14, "rev-vdW-DF2_prefactor_over_the_top_at_300_°C_per_s": "8.3e+12", "log10_rate_constant_per_s": {"rev-vdW-DF2": [9.8, 10.4, 10.9], "r²SCAN+rVV10": [9.3, 10.0, 10.5], "optB88-vdW": [8.9, 9.6, 10.2], "RPBE": [9.2, 9.9, 10.4], "range": [0.9, 0.8, 0.7], "range_without_RPBE": [0.9, 0.8, 0.7]}}, "from_the_gas": {"about": "Of an ideal gas that is trapped at every collision, and then either leaves or takes this step, on 15 sites a nm². It assumes a free way to where the path begins, which may be a ready hole in the layer, so the real chance may be orders of magnitude lower.", "collisions_per_site_and_s_at_10_Pa": [4500.0, 4100.0, 3700.0], "log10_chance_per_collision_if_the_way_in_is_free": {"rev-vdW-DF2": [0.0, 0.0, 0.0], "r²SCAN+rVV10": [0.0, 0.0, 0.0], "optB88-vdW": [0.0, 0.0, 0.0], "RPBE": [-10.5, -10.7, -10.8], "range": [10.5, 10.7, 10.8], "range_without_RPBE": [0.0, 0.0, 0.0]}}}, "in_rev-vdW-DF2": {"apart": {"Ru(Me-amd)2(CO)2*": "Ru to 2 Ru; N to 1 Ru (×3); H to 1 Ru; N to 2 Ru; C to 1 Ru", "H*": "H to 3 Ru"}, "along_the_path": {"before": {"eV_against_the_top_on_the_structures_mesh": -0.44, "parting_C17–H18_Å": 1.12, "bonded": "Ru to 2 Ru; N to 1 Ru (×3); H to 1 Ru; N to 2 Ru; C to 1 Ru"}, "top": {"eV_against_the_top_on_the_structures_mesh": 0.0, "parting_C17–H18_Å": 1.47, "bonded": "Ru to 2 Ru; N to 1 Ru (×3); C to 1 Ru (×2); H to 1 Ru; N to 2 Ru"}, "after": {"eV_against_the_top_on_the_structures_mesh": -0.67, "parting_C17–H18_Å": 2.37, "bonded": "Ru to 2 Ru; N to 1 Ru (×3); C to 1 Ru (×2); H to 3 Ru; N to 2 Ru"}}, "at_the_top": {"bonds_to_the_slab_Å": {"Ru1–Ru(s)": [2.77, 2.78], "N6–Ru(s)": [2.13], "N12–Ru(s)": [2.16], "C17–Ru(s)": [2.27], "H18–Ru(s)": [1.68], "N21–Ru(s)": [2.13, 2.16], "N27–Ru(s)": [2.16], "C34–Ru(s)": [2.01]}, "own_bonds_Å": {"C2–N6": 1.47, "N6–C7": 1.32, "C7–C8": 1.51, "Ru1–N12": 2.21, "C7–N12": 1.4, "N12–C13": 1.48, "C17–N21": 1.46, "Ru1–C22": 2.15, "N21–C22": 1.42, "C22–C23": 1.5, "Ru1–N27": 2.17, "C22–N27": 1.39, "N27–C28": 1.47, "Ru1–C32": 1.86, "C32–O33": 1.17, "Ru1–C34": 2.04, "C34–O35": 1.2}, "bader_charge_e": -0.96, "bader_charges_e": {"Ru1": 0.71, "C2": 0.3, "N6": -1.09, "C7": 0.93, "C8": 0.01, "N12": -1.02, "C13": 0.3, "C17": 0.18, "N21": -0.99, "C22": 0.65, "C23": 0.04, "N27": -1.0, "C28": 0.32, "C32": 0.84, "O33": -1.14, "C34": 0.68, "O35": -1.12}, "work_function_eV": {"the_layer_alone": 5.3, "with_it": 4.19}, "wavenumbers_cm-1": "920i 47 59 68 86 97 103 113 125 130 137 146 163 183 194 204 213 220 225 235 242 254 256 277 290 313 338 355 365 394 394 399 402 423 442 460 485 494 512 520 531 533 543 546 602 636 783 786 844 919 935 991 997 1005 1008 1066 1075 1078 1081 1087 1090 1107 1113 1157 1209 1213 1258 1306 1351 1357 1363 1382 1392 1396 1397 1404 1412 1417 1420 1424 1436 1446 1447 1451 1501 1668 1863 1904 2864 2891 2917 2921 2922 2939 2947 2955 2974 2985 2991 3002 3018 3025 3029 3070 3095", "to_the_nearest_spectators_Å": ["H31–H(l) 2.61", "H18–H(l) 2.72", "N21–H(l) 2.84"], "structure_Å": "Ru1 0.00 0.00 2.38; C2 -3.67 2.70 2.86; H3 -4.51 2.25 2.31; H4 -3.66 2.27 3.87; H5 -3.87 3.79 2.92; N6 -2.42 2.44 2.12; C7 -1.28 2.57 2.77; C8 -1.21 3.21 4.14; H9 -0.66 2.58 4.85; H10 -0.68 4.16 4.05; H11 -2.20 3.42 4.55; N12 -0.08 2.20 2.17; C13 1.12 2.81 2.78; H14 2.02 2.39 2.30; H15 1.21 2.60 3.86; H16 1.13 3.90 2.62; C17 -3.50 -0.66 2.14; H18 -4.79 -0.45 1.47; H19 -3.32 0.26 2.70; H20 -4.06 -1.38 2.76; N21 -2.25 -1.27 1.68; C22 -1.32 -1.67 2.67; C23 -1.87 -2.16 3.99; H24 -2.42 -3.10 3.82; H25 -1.07 -2.34 4.72; H26 -2.55 -1.42 4.42; N27 -0.12 -2.15 2.15; C28 0.74 -2.97 3.01; H29 0.83 -2.55 4.02; H30 1.74 -3.01 2.57; H31 0.34 -4.00 3.06; C32 0.29 0.10 4.22; O33 0.50 0.17 5.36; C34 1.99 -0.21 1.97; O35 2.97 -0.33 2.64; Ru(s) -1.40 -0.23 -0.01; Ru(s) 1.45 -0.18 0.03; Ru(s) -2.67 2.21 0.02; Ru(s) 0.02 2.17 0.01; Ru(s) -4.06 -0.20 -0.02; Ru(s) -2.66 -2.51 -0.01; Ru(s) 0.03 -2.52 0.02; H(l) 0.03 -5.63 1.05; H(l) -6.76 1.37 1.04; H(l) -4.09 -3.34 1.02"}}, "run_times": ["a search for a fragment's layers with the learned potential PET-MAD (138 atoms): 2,236 s on 16 vCPUs (AMD EPYC).", "anneals by molecular dynamics, and relaxations with a learned potential, and not DFT (108 atoms): 97 s on one shared H100.", "relaxations with a learned potential, and not DFT (108 atoms): 1 s on one shared H100.", "rev-vdW-DF2 relaxation of a slab in our DFT code, 5 runs (108 atoms): 61 to 90 s each on 16 vCPUs (AMD EPYC).", "rev-vdW-DF2 single point on a slab in our DFT code, with a search for lower electronic states, 4 runs (108 to 143 atoms): 51 to 1,416 s each on 16 vCPUs (AMD EPYC, Intel Xeon).", "a search for a fragment's poses with the learned potential PET-MAD (135 atoms): 962 s on 16 vCPUs (AMD EPYC).", "a search for a step's saddles with the learned potential PET-MAD, 4 runs (135 to 143 atoms): 472 to 2,002 s each on 16 vCPUs (AMD EPYC, Intel Xeon).", "a search for a fragment's poses among spectators with the learned potential PET-MAD (143 atoms): 1,632 s on 16 vCPUs (AMD EPYC).", "rev-vdW-DF2 search for a saddle and its ends in our DFT code, with the learned potential PET-MAD choosing the steps, 2 runs (143 atoms): 1,982 to 3,912 s each on 16 vCPUs (AMD EPYC, Intel Xeon).", "r²SCAN+rVV10 single point on a slab in our DFT code, with a search for lower electronic states, 2 runs (108 to 143 atoms): 296 to 783 s each on 16 vCPUs (AMD EPYC, Intel Xeon).", "optB88-vdW single point on a slab in our DFT code, with a search for lower electronic states, 2 runs (108 to 143 atoms): 98 to 249 s each on 16 vCPUs (AMD EPYC, Intel Xeon).", "RPBE single point on a slab in our DFT code, with a search for lower electronic states, 2 runs (108 to 143 atoms): 99 to 352 s each on 16 vCPUs (AMD EPYC, Intel Xeon).", "rev-vdW-DF2 force constants of an adsorbate by finite differences in our DFT code, 6 runs (143 atoms): 1,439 to 2,883 s each on 16 vCPUs (AMD EPYC, Intel Xeon)."]}